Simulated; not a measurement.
{"formula": "Sc4GaC2Bi", "space_group": "P-6m2", "property": "electric field gradients and quadrupole couplings", "method": {"name": "r²SCAN", "program": "dft", "known_error": "In our tests on 74 crystals, 83 quadrupole couplings of various elements lay typically 10% from the measured ones, and within 25% four times in five, though small ones can be far off."}, "notes": ["The gradients are for atoms at rest. Vzz is the tensor's principal value of largest size. A coupling is the size of eQVzz/h, for the isotope's tabulated quadrupole moment Q (Stone, IAEA, INDC(NDS)-0833, 2021, and for Bi arXiv:2503.19488). A site's number counts its element's sites in the structure's order. The gradients are calculated with harder PAW data than usual, which can change the gradients at elements other than Bi by about a tenth.", "Spin–orbit coupling is left out, which can move the gradients at and beside Bi. In our tests it moved some heavy elements' by next to nothing, and Bi's in Bi₂Se₃ by over half."], "caution": "Some of these results are doubtful; see the notes after them.", "values": {"sites": {"Sc1": {"Vzz_1e21_V_per_m2": 2.64, "asymmetry": 0.0, "isotope": "45Sc", "quadrupole_coupling_size_MHz": 14.0, "highest_NQR_line_MHz": 3.01}, "Sc2": {"Vzz_1e21_V_per_m2": 0.18, "asymmetry": 0.0, "isotope": "45Sc", "quadrupole_coupling_size_MHz": 0.973, "highest_NQR_line_MHz": 0.208}, "Ga": {"Vzz_1e21_V_per_m2": -19.8, "asymmetry": 0.0, "isotope": "69Ga", "quadrupole_coupling_size_MHz": 81.9, "highest_NQR_line_MHz": 41.0}, "C": {"Vzz_1e21_V_per_m2": 0.51, "asymmetry": 0.0}, "Bi": {"Vzz_1e21_V_per_m2": -82.1, "asymmetry": 0.0, "Vzz_axis": "along c", "isotope": "209Bi", "quadrupole_coupling_size_MHz": 838, "highest_NQR_line_MHz": 140}}}, "structure": {"cell": {"a": 3.388, "c": 14.491}, "sites": [["Sc", "2g", 0, 0, 0.3245], ["Sc", "2h", "1/3", "2/3", 0.1573], ["Ga", "1a", 0, 0, 0], ["C", "2i", "2/3", "1/3", 0.2468], ["Bi", "1d", "1/3", "2/3", 0.5]], "relaxed_in": "r²SCAN", "starting_structure": "a calculated one from the Open Quantum Materials Database"}, "ground_state": {"method": "r²SCAN", "program": "dft", "energy_above_hull_meV_per_atom": 26, "magnetic_order": "none"}, "notes_on_the_results": {"notes": ["By Löwdin's projections, Bi's p orbital along the axis of Vzz holds 1.47 electrons, and the two across it 1.07 each on average. These counts move charge from anions to cations, so they compare only between sites with like neighbours, and to about 0.03 electron. In our tests such counts followed large changes of a gradient, but not always those of about 10%.", "At Sc1, Sc2, Ga and C, a coarser mesh of k-points may change the gradient by up to a quarter, or by 0.04 × 10²¹ V/m² where it is small."]}, "run_times": {"this_property": ["r²SCAN single point with electric field gradients (8 atoms, 3,456 k-points, 800 eV cutoff): 45 s on 16 vCPUs (AMD EPYC).", "r²SCAN single point with electric field gradients (8 atoms, 1,805 k-points, 800 eV cutoff): 86 s on 4 vCPUs (AMD EPYC).", "r²SCAN single point (8 atoms, 900 k-points): 23 s on 4 vCPUs (AMD EPYC).", "Together these used 19 vCPU-minutes."]}}